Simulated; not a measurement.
{"formula": "CaAs2O6", "space_group": "P-31m", "property": "spin–orbit splittings at the band edges", "method": {"name": "r²SCAN with spin–orbit coupling", "program": "dft", "known_error": "In our tests on 11 semiconductors with no atom heavier than tellurium, r²SCAN's split-off energies were typically 5% under the measured ones (in Carrier and Wei, arXiv:cond-mat/0403409), while its gaps are usually too narrow, and its spin splittings have had only one test against measurement (Sakano et al., arXiv:1205.3005)."}, "notes": ["The bands, and so the gap, were made self-consistent with spin–orbit coupling, with no atom moved.", "The crystal has an inversion, which with time reversal keeps every level twofold, so no band's spins are split.", "Coordinates of k are in the reciprocal axes of the conventional cell.", "The remaining notes are on the crystal's structure and ground state.", "The gap in r²SCAN is typically 20 to 30% too narrow, by our tests."], "structure": {"cell": {"a": 4.841, "c": 5.097}, "sites": [["Ca", "1a", 0, 0, 0], ["As", "2d", "1/3", "2/3", 0.5], ["O", "6k", 0.3769, 0, 0.2981]], "relaxed_in": "r²SCAN", "starting_structure": "a calculated one from the Materials Project"}, "values": {"r²SCAN_gap_without_the_coupling_eV": 4.49, "r²SCAN_gap_with_the_coupling_eV": 4.49, "valence_top_at": "near k = (0.19, 0.19, 0.01)", "conduction_bottom_at": "Γ", "valence_spin_splitting_meV": 0, "valence_spin_splitting_coefficient_α_eV_Å": 0, "conduction_spin_splitting_meV": 0, "conduction_spin_splitting_coefficient_α_eV_Å": 0}, "ground_state": {"method": "r²SCAN", "program": "dft", "energy_above_hull_meV_per_atom": 0, "magnetic_order": "none"}, "notes_on_the_results": {"notes": ["Without the coupling, neither edge is a threefold level that lies clear of the other bands, so no split-off energy is given."]}, "run_times": {"this_property": ["r²SCAN+SOC single point with band energies (9 atoms, 5×5×5 k-mesh, with a search for the band edges): 22 s on 16 vCPUs (AMD EPYC)."]}}